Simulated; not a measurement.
{"formula": "MgRh2Ga2", "space_group": "P4/mbm", "property": "optical response and colour of a metal", "method": {"name": "r²SCAN", "program": "dft", "known_error": "In our tests on 21 metals, its reflectance near 633 nm missed the measured one by 4 percentage points in the median, but by 19 to 28 in copper, TiN and AuAl₂, and in an earlier test by 38 in VN."}, "notes": ["The spectrum is that of independent particles, without local fields or spin–orbit coupling. The free electrons' damping isn't calculated, but taken as 0.1 eV. The transitions between bands are smeared by 0.1 eV, and their lifetimes, which would smooth peaks and dips, are left out.", "A reflectance is a flat surface's at normal incidence, and the colour is that of its mirror reflection in daylight. They and ε are means over polarisations. The film is free-standing and has that mean ε, and the sunlight is AM1.5G. The sphere is far smaller than the wavelength, and a value for a range is a mean over photon energy.", "The lowest plasmon is taken as the first energy at which ε₁ rises through zero with an ε₂ under 2, or under 5 if that zero is sharp. The strongest peak of energy loss can lie far higher. Over 8 eV ε₁ often grazes zero, so the plasmon can be many eV wide, and another zero could have counted. Its energy hasn't been tested against measurement."], "structure": {"cell": {"a": 7.149, "c": 2.904}, "sites": [["Mg", "2a", 0, 0, 0], ["Rh", "4h", 0.1639, 0.6639, 0.5], ["Ga", "4g", 0.3669, 0.8669, 0]], "relaxed_in": "r²SCAN", "starting_structure": "a calculated one from the Open Quantum Materials Database"}, "values": {"unscreened_plasma_energy_of_free_electrons_eV": 5.09, "least_unscreened_plasma_energy_over_polarisations_eV": 4.59, "polarisation_of_plasmon_and_onset": "across c", "lowest_plasmon_eV": 16.34, "interband_onset_eV": null, "reflectance_percent": {"450 nm": 48, "550 nm": 53, "633 nm": 54, "650 nm": 54}, "permittivity_at_633_nm": {"ε1": -3.5, "ε2": 15}, "interband_ε2": {"0.5 eV": 47, "0.75 eV": 28, "1 eV": 22, "1.25 eV": 20, "1.5 eV": 17, "2 eV": 14, "3 eV": 6.6, "5 eV": 7.6}, "plasmonic_quality_−ε1/ε2_at_633_nm": 0.24, "colour_CIELAB": {"L*": 78, "a*": -2, "b*": 4, "C*": 5}, "sunlight_absorbed_by_an_opaque_piece_percent": 43, "daylight_through_a_10_nm_film_percent": 34, "width_of_hyperbolic_range_eV": 0.0, "absorption_of_a_small_sphere_in_water_um2_per_um3": {"400 to 700 nm": 21, "700 to 1350 nm": 7.3}, "mean_interband_ε2_from_800_to_2500_nm": 24}, "ground_state": {"method": "r²SCAN", "program": "dft", "energy_above_hull_meV_per_atom": 19, "magnetic_order": "none"}, "notes_on_the_results": {"notes": ["The free electrons' plasma energy is 5.09 eV (5.3 across c and 4.6 along c). The plasmon is given for light polarised across c, where the crystal conducts best. That polarisation's ε₁ first rises through zero at 3.46 eV, but with an ε₂ of 5.2 that is too damped to count as a plasmon. The lowest zero that is sharp, or has little loss, is the plasmon at 16.34 eV. By axis, the lowest plasmons are: none under 8 eV (a zero at 3.46 eV is too damped) across c and 1.16 eV along c.", "Up to 8 eV, the mean ε₂ of the transitions between bands has a local peak of 10 at 6.7 eV. For light polarised across c, the ε₂ of the transitions between bands is already over 1 at 0.3 eV, the lowest energy that is looked at, so no onset is given. A clear window, in which it stays under 1 just above the plasmon, is looked for only where the plasmon lies under 5 eV.", "At 633 nm, by axis, ε is −8.7 + 17i across c and 6.8 + 9.6i along c. Depending on the polarisation, it reflects 63% across c and 35% along c, a contrast of 28 points.", "Between 0.5 and 5 eV, a small sphere of it in water absorbs with its most prominent peak at 1.07 eV, where its cross-section for each volume is 15 μm² per μm³ and ε is −3.4 + 2.8i for the polarisation that absorbs most. By 5 eV that cross-section has risen further, to 36. The sphere's plasmon needs ε₁ near −3.5 and a small ε₂.", "From 1.17 eV to 3.45 eV, ε₁ is negative for one polarisation and positive for another, and that is the widest of several such stretches. But to count as hyperbolic it has to be larger in size than ε₂ in both, and no such range is 0.05 eV wide. Within that stretch it comes nearest at 2.52 eV, where ε is −8.2 + 9.6i across c and 7.4 + 5.8i along c."]}, "run_times": {"this_property": ["r²SCAN single point with independent-particle optics (10 atoms, 400 k-points, 200-point k-mesh for the optics, 139 bands, k·p interpolation between the k-points): 81 s on 4 vCPUs (AMD EPYC)."]}}